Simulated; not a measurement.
{"formula": "CsV(SO4)2", "space_group": "P-3", "property": "Bader charges", "method": {"name": "r²SCAN+U (U = 1 eV on V), with Bader's analysis of the density", "program": "our DFT code", "known_error": "In our tests on over 100 crystals, our DFT code's and VASP's mean charges of an element differed by 0.01 e in the median, and by about 0.3 e at most, in perchlorates, where our DFT code's match a calculation with all the electrons."}, "notes": ["A Bader charge is not an oxidation state: in a salt it's usually smaller, and in an alloy it also counts how the atoms share the space.", "Our own script averages the atoms' charges, and gives any maximum of the density on a bond between two like atoms of a non-metal or metalloid to those atoms.", "The remaining notes are on the crystal's structure and ground state.", "In our tests on oxides, the gap in r²SCAN with a U missed measured ones by 0.5 eV on average, and was about as often too wide as too narrow.", "r²SCAN+U can choose the wrong magnetic order, or give one to a crystal that really has none."], "caution": "The crystal's structure or ground state is in some doubt; see the notes after the results.", "structure": {"cell": {"a": 4.898, "c": 8.845}, "sites": [["Cs", "1a", 0, 0, 0], ["V", "1b", 0, 0, 0.5], ["S", "2d", "1/3", "2/3", 0.3102], ["O", "2d", "1/3", "2/3", 0.1459], ["O", "6g", 0.0713, 0.3614, 0.3666]], "relaxed_in": "r²SCAN+U (U = 1 eV on V)", "starting_structure": "a calculated one from the Materials Project"}, "values": {"mean_charges_e": {"Cs": 0.93, "V": 2.09, "S": 4.11, "O": -1.4}, "mean_basin_volumes_Å3": {"Cs": 36.1, "V": 8.0, "S": 3.5, "O": 15.6}}, "ground_state": {"method": "r²SCAN+U", "program": "our DFT code", "energy_above_hull_meV_per_atom": 0, "magnetic_order": "ferromagnetic", "kind_of_order_is_decided_in_this_method": false}, "notes_on_the_results": {"notes": ["The basins leave out 4% of the cell, where the density is under 0.001 electrons per bohr³.", "The remaining notes are on the crystal's structure and ground state.", "The magnetic order is undecided, since the lowest states are too close to rank with confidence."]}, "run_times": {"this_property": ["Our DFT code, r²SCAN+U single point with Bader charges (12 atoms, 288 k-points, spin-polarised): 16 s on 16 vCPUs (AMD EPYC)."]}}